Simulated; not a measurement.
{"fragment": "N", "formula": "N", "covered_by": "Cl*, 7 in the cell, or 7.0 a nm²", "face": "Rh(111)", "about": "Part of a network of reactions for the thermal atomic layer deposition of Rh on itself. The slab was cut from the crystal at rev-vdW-DF2's lattice (a = 3.811 Å), and is 6.6 Å thick, with its lowest 50% of atoms held. In rev-vdW-DF2's tests of this slab with Cl, CO and an adatom, a finer k-mesh than the energies' moved an energy of adsorption by up to 0.01 eV (0.6%), a wider cell (where the site was the same) by 0.04 eV (2.1%), and more held layers by 0.06 eV (3.0%), where the percentages are of those energies' mean size. The clean slab has no moment in rev-vdW-DF2, but r²SCAN+rVV10 has a magnetic state that is 3 meV an atom lower, which isn't used.", "method": "Plane-wave PAW DFT in our DFT code. rev-vdW-DF2 made the structures and vibrations, from starts that learned potentials proposed, and r²SCAN+rVV10, optB88-vdW and RPBE are single points on those structures. optB88-vdW is close kin to rev-vdW-DF2, so their agreement shows little. RPBE has no dispersion, so it binds large fragments too weakly, to the slab and to each other. A star marks what is adsorbed. Energies are electronic, with no zero-point energy unless they say so. PET-MAD ran with D3 dispersion. The slab is Rh64, with its lowest 32 atoms held, in a cell of 1.01 nm² by 22.5 Å, with a dipole correction. Its k-mesh is 2×2 shifted for structures and 3×3 shifted for energies, which are extrapolated from a Gaussian smearing of 0.2 eV. Each energy had a search for lower electronic states. rev-vdW-DF2's also tested for a magnet, and the other methods have spin only where it found one. In a bond or a structure the slab's atoms are marked (s) and the layer's (l), and z is from the slab's highest atom under the layer alone. Atoms count as bonded within 1.22 times the sum of their covalent radii plus 0.1 Å, and hollows of different stacking aren't told apart. Wavenumbers are with the slab held still, so by the reduced mass the stretch of a bond to one of its atoms is too low, by up to about half where that atom is much the lighter. The layer is held still too, so the stretch of a heavy atom's bond to one of its light atoms can be several times too low. The layer's copies are spectators, and whatever the equation names is added to them. Every structure has that same count, which stay whole on the slab but are arranged anew, and its energy is taken against the layer alone, as its own search arranged it, which needn't be the lowest way. What is added can squeeze the spectators into the rest of a small cell, which can cost more than on a wide face at this coverage. Only a metal atom that is added, bare or in a complex, may bond to spectators, and not if one of its ligands is their like. Any other bond to one counts as another species, and so as another step. Whether such a layer would form, or last at a process's temperature, isn't tested here.", "the_layer_alone_in_rev-vdW-DF2": {"copies_by_their_bonds": {"Cl to 2 Rh": 5, "Cl to 3 Rh": 2}}, "known_errors": ["Against 9 binding energies of H, O and small molecules on Ru, Rh and Ir, derived from measurements, the mean absolute error was 0.33 eV (29% of the mean size) in rev-vdW-DF2, 0.49 (43%) in r²SCAN+rVV10, 0.33 (29%) in optB88-vdW and 0.29 (25%) in RPBE. In rev-vdW-DF2, all of them were too strong. RPBE's error is mostly that of NH₃ and two alkanes, which it binds too weakly or not at all. In rev-vdW-DF2, 7 differences between them of over 0.2 eV (0.61 on average) were 25% off, and 100% had the right sign. So rev-vdW-DF2 missed our pass mark (0.2 eV and 25%, with differences under 50% off and 85% right in sign). Trends between faces are barely tested. No measured case had a halogen, a precursor or a large ligand, or was on Mo or a compound.", "That check is of clean faces. Among spectators only two values were checked, water's binding among O on Ru and CO's barrier to burning among O on Rh (with 0.44 of a layer, against the measured 0.5), and the mean absolute error was 0.18 eV (20% of the mean size) in rev-vdW-DF2, 0.33 (37%) in r²SCAN+rVV10, 0.18 (21%) in optB88-vdW and 0.27 (30%) in RPBE. These are too few for a pass.", "A lower arrangement may exist. A fragment that is no step's reactant has seldom had such a start.", "Of 161 random states and tops on covered faces, a search twice as long from another seed found one lower by over 0.1 eV for 29 (18%), by 1.12 eV at most, and only a higher one for 25. It found one for 1 of the 2 that had none.", "In 14 random cases with no spin in the narrower cells, VASP's r²SCAN+rVV10 gave the saddles' heights over their two ends within 0.008 eV of this program's on average (1.0% of their mean size), and 0.04 eV at worst."], "search": "The learned potential PET-MAD relaxed 56 starts, and then 32 changes to the lowest. Another learned potential relaxed the lowest again. DFT relaxed 5 of the proposed structures.", "reaction": "NH3(g) → N* + 1.5 H2(g)", "its_energy_eV": {"covered": {"rev-vdW-DF2": 1.34, "r²SCAN+rVV10": 1.43, "optB88-vdW": 1.34, "RPBE": 1.8, "range": "0.46 eV, 31% of their mean size (0.09 eV without RPBE)", "signs": "agree"}, "clean": {"rev-vdW-DF2": 0.35, "r²SCAN+rVV10": 0.34, "optB88-vdW": 0.36, "RPBE": 0.77}}, "rise_from_the_clean_face_eV": {"rev-vdW-DF2": 0.99, "r²SCAN+rVV10": 1.09, "optB88-vdW": 0.97, "RPBE": 1.04, "range": "0.12 eV, 12% of their mean size (0.12 eV without RPBE)", "signs": "agree"}, "in_rev-vdW-DF2": {"bonded": "N to 3 Rh", "bonded_on_the_clean_face": "N to 3 Rh", "bonds_to_the_slab_Å": {"N1–Rh(s)": [1.86, 1.9, 1.92]}, "bader_charge_e": -0.62, "work_function_eV": {"the_layer_alone": 5.65, "with_it": 5.79}, "wavenumbers_cm-1": "467 500 550", "to_the_nearest_spectators_Å": ["N1–Cl(l) 3.22", "N1–Cl(l) 3.41", "N1–Cl(l) 3.42"], "structure_Å": "N1 0.00 0.00 1.07; Rh(s) -1.40 -0.88 0.11; Rh(s) 1.35 -0.86 0.06; Rh(s) -0.02 1.53 0.01; Cl(l) -2.22 -2.12 2.04; Cl(l) 2.85 -1.70 1.90; Cl(l) -2.06 2.58 1.99"}, "run_times": ["a search for a fragment's layers with the learned potential PET-MAD (80 atoms): 1,320 s on 16 vCPUs (AMD EPYC).", "anneals by molecular dynamics, and relaxations with a learned potential, and not DFT (71 atoms): 82 s on one shared H100.", "relaxations with a learned potential, and not DFT, 2 runs (71 to 72 atoms): 1 to 2 s each on one shared H100.", "rev-vdW-DF2 relaxation of a slab in our DFT code, 9 runs (71 to 72 atoms): 32 to 129 s each on 16 vCPUs (AMD EPYC, Intel Xeon).", "rev-vdW-DF2 single point on a slab in our DFT code, with a search for lower electronic states, 3 runs (71 to 72 atoms): 17 to 393 s each on 16 vCPUs (AMD EPYC, Intel Xeon).", "a search for a fragment's poses with the learned potential PET-MAD (65 atoms): 45 s on 16 vCPUs (AMD EPYC).", "a search for a fragment's poses among spectators with the learned potential PET-MAD (72 atoms): 179 s on 16 vCPUs (AMD EPYC).", "r²SCAN+rVV10 single point on a slab in our DFT code, with a search for lower electronic states, 2 runs (71 to 72 atoms): 124 to 145 s each on 16 vCPUs (AMD EPYC).", "optB88-vdW single point on a slab in our DFT code, with a search for lower electronic states, 2 runs (71 to 72 atoms): 63 to 66 s each on 16 vCPUs (AMD EPYC, Intel Xeon).", "RPBE single point on a slab in our DFT code, with a search for lower electronic states, 2 runs (71 to 72 atoms): 42 to 108 s each on 16 vCPUs (AMD EPYC, Intel Xeon).", "rev-vdW-DF2 force constants of an adsorbate by finite differences in our DFT code (72 atoms): 104 s on 16 vCPUs (AMD EPYC)."]}